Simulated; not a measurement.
{"material": "amorphous Si₇₃Ca₁₅Al₁₂ oxynitride with 69% N", "family": "silicate glasses and oxynitrides", "design": {"base": "Si", "second": "Al", "second_percent": 12, "third": "Ca", "third_percent": 15, "fourth": null, "fourth_percent": 0, "nitrogen": 69}, "nominal_atomic_percent": {"Al": 5.15, "Ca": 6.44, "N": 39.4, "O": 17.7, "Si": 31.32}, "method": "One cell of this glass, which learned potentials quenched from the melt and DFT then relaxed. One cell's values scatter about the glass's. Springs kept the hot anions from pairing. So fast a quench leaves more disorder than a real glass has, and the composition may really crystallise or unmix. VASP then calculated the cells in r²SCAN+rVV10 at one k-point, without spin. A cell counts as relaxed if no force is over 0.15 eV/Å. A learned potential proposes how the ions follow a strain or a field, and directions in which it slides are pinned. That can leave one cell's modulus a fifth too high. The moduli are Voigt's averages, an upper bound. Neighbours are counted within 1.32 times the cation's usual distance to its three nearest anions, and their means are over the cations. The mean bond length averages each kind of bond's median. The formation energy is from the elements' crystals and molecules, whose runs had their own cutoff and k-meshes, with no correction. The electrons' responses are plain r²SCAN's. The spectrum is of independent electrons on a finer mesh, with the empty bands raised by HSE06's shift. Tauc's line is fitted where α is 30,000 to 200,000 per cm, and no gap is given where it ends well below the cells' lowest transitions. The index is at 633 nm, from ε∞ in a finite field, with that spectrum's dispersion.", "check_against_measurements": {"summary": "Against measurements on dense films and bulk glasses of oxides and oxynitrides, this method's mean error, and its root-mean-square error in a change, were: density 1% low and 5% (45 cases); Young's modulus 18% low and 21% (29 cases); index 1% high and 3% (34 cases); dielectric constant κ 3% low and 37% (76 cases); Tauc gap 13% low and 23% (31 cases, and 1 with no value). Over amorphous materials of all sorts, they were 1% high and 2% for 50 bond lengths, and 1% high and 13% for 53 coordination numbers. No formation energy or thermal conductivity was compared.", "properties": {"density": {"bar": "met", "least_change_taken_as_resolved": "12%"}, "Young's modulus": {"bar": "missed, with an error in a change of 21% (23% among films), against a bar of 11% and 64% for predicting no change", "least_change_taken_as_resolved": "26%"}, "refractive index": {"bar": "missed, with an error in a change of 4.1% among films, against a bar of 3.5% and 19% for predicting no change", "least_change_taken_as_resolved": "7%"}, "dielectric constant κ": {"bar": "missed, with an error in a change of 37% (45% among films), against a bar of 15% and 90% for predicting no change", "least_change_taken_as_resolved": "45%"}, "Tauc gap": {"bar": "missed, with an error in a change of 23%, against a bar of 9% and 39% for predicting no change", "least_change_taken_as_resolved": "26%"}, "mean bond length": {"bar": "missed, with an error in a change of 2.7% among films, against a bar of 2% and 22% for predicting no change", "least_change_taken_as_resolved": "4%"}, "mean coordination number": {"bar": "missed, with an error in a change of 13% (15% among films), against a bar of 10% and 69% for predicting no change", "least_change_taken_as_resolved": "17%"}}}, "atoms_in_the_cell": {"Al": 5, "Ca": 7, "N": 39, "O": 18, "Si": 31}, "density_g_per_cm3": 2.8, "youngs_modulus_gpa": 163.848, "mean_coordination": 4.256, "mean_bond_length_angstrom": 1.897, "formation_energy_ev_per_atom": -1.747, "bulk_modulus_gpa": 109.235, "shear_modulus_gpa": 65.539, "failures": [], "structure_from_the_learned_potential": {"cubic_cell_side_angstrom": 10.803, "positions_angstrom": {"Al": [[8.531, 1.786, 3.355], [6.633, 7.102, 3.684], [5.713, 8.459, 8.974], [0.479, 9.193, 8.895], [2.522, 4.324, 8.337]], "Ca": [[0.673, 4.503, 4.063], [6.709, 9.981, 1.345], [2.652, 0.216, 7.631], [9.378, 0.975, 6.38], [1.423, 7.883, 1.683], [8.97, 0.054, 9.845], [5.471, 6.353, 6.863]], "N": [[9.705, 4.836, 2.643], [9.621, 8.378, 9.106], [4.637, 10.687, 4.27], [4.578, 6.962, 8.989], [8.914, 2.259, 1.614], [7.093, 7.149, 9.247], [1.462, 5.482, 1.801], [10.177, 7.018, 0.828], [2.557, 5.38, 9.916], [4.138, 4.052, 7.526], [0.144, 1.527, 10.619], [7.352, 10.504, 5.595], [2.162, 2.479, 8.828], [4.838, 1.929, 9.36], [9.938, 4.999, 5.875], [8.155, 6.441, 4.371], [5.107, 6.378, 4.386], [1.91, 7.994, 8.431], [7.866, 3.4, 4.265], [2.722, 2.901, 0.698], [2.729, 0.266, 10.467], [7.091, 0.157, 8.358], [0.379, 9.492, 10.768], [10.011, 0.988, 4.143], [10.706, 4.178, 0.158], [10.428, 3.199, 8.248], [7.033, 1.02, 0.052], [6.069, 8.844, 3.415], [1.398, 5.407, 7.276], [3.046, 8.279, 3.833], [5.143, 3.66, 4.897], [6.185, 2.651, 6.928], [9.521, 5.531, 8.661], [1.388, 0.433, 2.053], [0.316, 0.258, 8.17], [5.192, 9.894, 10.022], [1.866, 10.68, 4.768], [3.472, 1.641, 6.097], [3.069, 8.168, 0.142]], "O": [[8.562, 9.273, 0.64], [5.693, 8.887, 7.225], [4.191, 9.899, 1.75], [1.115, 7.996, 5.795], [7.138, 0.624, 3.15], [2.995, 2.048, 3.457], [5.564, 5.936, 0.48], [6.135, 4.541, 9.177], [0.409, 9.181, 3.506], [8.341, 3.276, 10.025], [7.223, 5.003, 6.367], [8.449, 7.222, 6.935], [4.523, 4.527, 2.377], [3.336, 7.046, 6.281], [2.899, 5.361, 4.324], [6.465, 3.432, 1.05], [0.702, 2.84, 2.339], [6.951, 5.562, 2.518]], "Si": [[6.772, 3.614, 5.579], [8.57, 5.955, 5.906], [10.435, 2.686, 1.065], [2.968, 7.109, 9.65], [7.655, 2.472, 0.503], [6.41, 10.447, 4.223], [1.076, 0.141, 0.383], [5.86, 6.064, 9.706], [3.29, 0.889, 4.641], [1.945, 4.574, 0.474], [4.49, 2.905, 6.282], [10.558, 5.541, 1.407], [8.309, 4.955, 3.464], [3.205, 1.938, 10.089], [1.625, 9.002, 4.602], [1.826, 7.059, 7.014], [10.578, 4.82, 7.391], [9.783, 8.401, 0.069], [9.649, 4.1, 9.548], [3.741, 9.68, 0.141], [4.451, 4.826, 3.948], [8.686, 7.067, 8.57], [5.44, 3.3, 8.389], [3.532, 6.875, 4.673], [2.116, 2.033, 2.095], [0.556, 1.844, 8.893], [6.679, 10.146, 7.015], [5.876, 4.801, 1.548], [0.479, 0.107, 3.568], [4.392, 9.322, 3.268], [6.003, 0.605, 9.615]]}}, "structure_relaxed_by_dft": {"cubic_cell_side_angstrom": 10.794, "positions_angstrom": {"Al": [[8.52, 1.787, 3.363], [6.627, 7.085, 3.661], [5.706, 8.454, 8.966], [0.494, 9.185, 8.889], [2.521, 4.322, 8.344]], "Ca": [[0.673, 4.472, 4.064], [6.709, 9.977, 1.342], [2.704, 0.242, 7.68], [9.438, 0.809, 6.349], [1.41, 7.876, 1.675], [8.971, 0.073, 9.833], [5.471, 6.355, 6.862]], "N": [[9.698, 4.836, 2.646], [9.611, 8.393, 9.092], [4.631, 10.676, 4.289], [4.572, 6.955, 8.977], [8.9, 2.257, 1.619], [7.086, 7.149, 9.22], [1.453, 5.496, 1.813], [10.146, 7.011, 0.816], [2.561, 5.377, 9.921], [4.141, 4.066, 7.523], [0.139, 1.53, 10.611], [7.365, 10.452, 5.578], [2.166, 2.484, 8.833], [4.831, 1.927, 9.346], [9.939, 5.016, 5.859], [8.146, 6.436, 4.36], [5.094, 6.369, 4.367], [1.911, 7.98, 8.427], [7.871, 3.391, 4.262], [2.716, 2.91, 0.71], [2.726, 0.274, 10.463], [7.079, 0.134, 8.341], [0.389, 9.481, 10.767], [9.997, 0.968, 4.137], [10.705, 4.184, 0.162], [10.427, 3.212, 8.252], [7.033, 1.017, 0.037], [6.056, 8.831, 3.404], [1.402, 5.396, 7.27], [3.039, 8.274, 3.829], [5.147, 3.65, 4.881], [6.173, 2.647, 6.919], [9.508, 5.536, 8.647], [1.389, 0.438, 2.05], [0.34, 0.261, 8.173], [5.176, 9.89, 10.006], [1.86, 10.671, 4.755], [3.427, 1.673, 6.101], [3.072, 8.159, 0.152]], "O": [[8.561, 9.299, 0.626], [5.657, 8.879, 7.21], [4.184, 9.909, 1.751], [1.109, 7.975, 5.785], [7.127, 0.627, 3.149], [2.995, 2.047, 3.46], [5.568, 5.932, 0.474], [6.14, 4.536, 9.169], [0.396, 9.169, 3.498], [8.338, 3.287, 10.035], [7.222, 5.004, 6.356], [8.449, 7.235, 6.923], [4.49, 4.535, 2.361], [3.34, 7.037, 6.283], [2.885, 5.339, 4.338], [6.432, 3.407, 1.05], [0.695, 2.836, 2.342], [6.934, 5.528, 2.522]], "Si": [[6.777, 3.601, 5.573], [8.568, 5.965, 5.895], [10.417, 2.69, 1.065], [2.97, 7.099, 9.649], [7.644, 2.469, 0.511], [6.401, 10.427, 4.215], [1.077, 0.146, 0.381], [5.86, 6.062, 9.688], [3.284, 0.896, 4.651], [1.953, 4.585, 0.494], [4.482, 2.918, 6.273], [10.543, 5.54, 1.408], [8.304, 4.943, 3.469], [3.207, 1.95, 10.096], [1.618, 8.989, 4.598], [1.824, 7.044, 7.012], [10.569, 4.819, 7.378], [9.773, 8.404, 0.064], [9.643, 4.109, 9.541], [3.736, 9.676, 0.143], [4.44, 4.811, 3.942], [8.683, 7.076, 8.561], [5.44, 3.299, 8.377], [3.523, 6.864, 4.67], [2.116, 2.038, 2.1], [0.56, 1.854, 8.887], [6.667, 10.119, 6.995], [5.854, 4.785, 1.539], [0.485, 0.107, 3.554], [4.382, 9.321, 3.267], [5.998, 0.603, 9.599]]}}, "run_times": ["melt and quench on the learned potential PET-MAD-S 1.6 (with VASP's single points, to correct its pressure), 6 runs (98 to 100 atoms): 5,973 to 8,558 s each on 4 vCPUs (AMD EPYC).", "r²SCAN+rVV10 relaxation in VASP, 6 runs (98 to 100 atoms): 262 to 1,147 s each on 16 vCPUs (AMD EPYC, Intel Xeon).", "r²SCAN response to a field in VASP, 4 runs (98 to 100 atoms): 776 to 1,429 s each on 16 vCPUs (AMD EPYC, Intel Xeon).", "r²SCAN+rVV10 force constants in VASP, 4 runs (98 to 100 atoms): 511 to 757 s each on 16 vCPUs (AMD EPYC).", "r²SCAN+rVV10 elastic constants in VASP, 6 runs (98 to 100 atoms): 578 to 1,106 s each on 16 vCPUs (AMD EPYC, Intel Xeon).", "HSE06 levels in VASP, 4 runs (98 to 100 atoms): 126 to 165 s each on 16 vCPUs (AMD EPYC, Intel Xeon).", "r²SCAN optical spectrum in VASP, 4 runs (98 to 100 atoms): 466 to 779 s each on 16 vCPUs (AMD EPYC, Intel Xeon)."]}